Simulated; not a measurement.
{"series": "Cl_ad in monolayer MoS₂", "what_changes": "the biaxial strain", "about": "These values are gathered from the members' own records, and the series may have further members that aren't given here. A pair of members is compared in the methods that have both. The methods disagree on it if two put it in opposite orders, each by more than any stated margin, and it's otherwise too close to tell if one is within that margin. Signs are counted likewise. A percentage is null where the mean size is within the margin. Agreement between methods doesn't show that they're right.", "quantities": [{"quantity": "the neutral defect's formation energy, with every element from its own phase, in eV", "methods_and_checks": ["Plane-wave DFT, of single defects or pairs in free-standing monolayers, in cells of 72 to 252 sites at Γ, with no spin–orbit coupling. Each charge's lowest shape and spin was searched for, and charged cells are corrected to a lone defect. HSE06, r²SCAN+rVV10 and rev-vdW-DF2 are relaxed on their own lattices. The screened hybrid, whose exact exchange follows the sheet's screening, is a single point on HSE06's structure. X_Y is X on a site of Y, v a vacancy, ad an adatom and i an interstitial. The levels missed their lab check, by about 15% of the gap against 12 that were measured on substrates, and ordered those no better than chance. HSE06's type of doping was right in 24 of 26 cases. No formation energy was checked against a measurement."], "members": [{"member": "-2%", "HSE06": 0.78, "r²SCAN+rVV10": 0.46, "rev-vdW-DF2": 0.44}, {"member": "0%", "HSE06": 0.77, "r²SCAN+rVV10": 0.46, "rev-vdW-DF2": 0.43}, {"member": "+2%", "HSE06": 0.76, "r²SCAN+rVV10": 0.45, "rev-vdW-DF2": 0.42}, {"member": "+4%", "HSE06": 0.74, "r²SCAN+rVV10": 0.43, "rev-vdW-DF2": 0.4}], "agreement": {"margin": 0.1, "all methods": {"on_each_member's_sign": {"agree": 4, "disagree": 0}, "on_each_pair's_order": {"agree": 0, "disagree": 0, "too_close_to_tell": 6}}, "r²SCAN+rVV10 against HSE06": {"on_each_member's_sign": {"agree": 4, "disagree": 0}, "on_each_pair's_order": {"agree": 0, "disagree": 0, "too_close_to_tell": 6}, "mean_difference": -0.312, "mean_absolute_difference_as_percent_of_the_mean_size": 41.0, "mean_absolute_difference_in_changes_between_members_as_percent_of_their_mean_size": null}, "rev-vdW-DF2 against HSE06": {"on_each_member's_sign": {"agree": 4, "disagree": 0}, "on_each_pair's_order": {"agree": 0, "disagree": 0, "too_close_to_tell": 6}, "mean_difference": -0.34, "mean_absolute_difference_as_percent_of_the_mean_size": 44.6, "mean_absolute_difference_in_changes_between_members_as_percent_of_their_mean_size": null}}}, {"quantity": "the (+1/0) level, in eV above the middle of each method's own gap", "methods_and_checks": ["Plane-wave DFT, of single defects or pairs in free-standing monolayers, in cells of 72 to 252 sites at Γ, with no spin–orbit coupling. Each charge's lowest shape and spin was searched for, and charged cells are corrected to a lone defect. HSE06, r²SCAN+rVV10 and rev-vdW-DF2 are relaxed on their own lattices. The screened hybrid, whose exact exchange follows the sheet's screening, is a single point on HSE06's structure. X_Y is X on a site of Y, v a vacancy, ad an adatom and i an interstitial. The levels missed their lab check, by about 15% of the gap against 12 that were measured on substrates, and ordered those no better than chance. HSE06's type of doping was right in 24 of 26 cases. No formation energy was checked against a measurement."], "members": [{"member": "-2%", "note": "HSE06's gap is 2.50 eV.", "HSE06": -0.83, "screened hybrid": -0.87, "r²SCAN+rVV10": -0.83, "rev-vdW-DF2": -0.83}, {"member": "0%", "note": "HSE06's gap is 2.22 eV.", "HSE06": -0.56, "screened hybrid": -0.62, "r²SCAN+rVV10": -0.6, "rev-vdW-DF2": -0.66}, {"member": "+2%", "note": "HSE06's gap is 1.75 eV.", "HSE06": -0.37, "screened hybrid": -0.47, "r²SCAN+rVV10": -0.47, "rev-vdW-DF2": -0.52}, {"member": "+4%", "note": "HSE06's gap is 1.29 eV.", "HSE06": -0.2, "screened hybrid": -0.32, "r²SCAN+rVV10": -0.32, "rev-vdW-DF2": -0.38}], "agreement": {"margin": 0.1, "all methods": {"on_each_member's_sign": {"agree": 4, "disagree": 0}, "on_each_pair's_order": {"agree": 6, "disagree": 0}}, "screened hybrid against HSE06": {"on_each_member's_sign": {"agree": 4, "disagree": 0}, "on_each_pair's_order": {"agree": 6, "disagree": 0}, "mean_difference": -0.08, "mean_absolute_difference_as_percent_of_the_mean_size": 16.3, "mean_absolute_difference_in_changes_between_members_as_percent_of_their_mean_size": 13.5}, "r²SCAN+rVV10 against HSE06": {"on_each_member's_sign": {"agree": 4, "disagree": 0}, "on_each_pair's_order": {"agree": 6, "disagree": 0}, "mean_difference": -0.065, "mean_absolute_difference_as_percent_of_the_mean_size": 13.3, "mean_absolute_difference_in_changes_between_members_as_percent_of_their_mean_size": 20.2}, "rev-vdW-DF2 against HSE06": {"on_each_member's_sign": {"agree": 4, "disagree": 0}, "on_each_pair's_order": {"agree": 6, "disagree": 0}, "mean_difference": -0.107, "mean_absolute_difference_as_percent_of_the_mean_size": 21.9, "mean_absolute_difference_in_changes_between_members_as_percent_of_their_mean_size": 28.4}}}, {"quantity": "the (0/-1) level, in eV above the middle of each method's own gap", "methods_and_checks": ["Plane-wave DFT, of single defects or pairs in free-standing monolayers, in cells of 72 to 252 sites at Γ, with no spin–orbit coupling. Each charge's lowest shape and spin was searched for, and charged cells are corrected to a lone defect. HSE06, r²SCAN+rVV10 and rev-vdW-DF2 are relaxed on their own lattices. The screened hybrid, whose exact exchange follows the sheet's screening, is a single point on HSE06's structure. X_Y is X on a site of Y, v a vacancy, ad an adatom and i an interstitial. The levels missed their lab check, by about 15% of the gap against 12 that were measured on substrates, and ordered those no better than chance. HSE06's type of doping was right in 24 of 26 cases. No formation energy was checked against a measurement."], "members": [{"member": "-2%", "note": "HSE06's gap is 2.50 eV.", "HSE06": 0.16, "screened hybrid": 0.14, "r²SCAN+rVV10": 0.13, "rev-vdW-DF2": 0.05}, {"member": "0%", "note": "HSE06's gap is 2.22 eV.", "HSE06": 0.38, "screened hybrid": 0.34, "r²SCAN+rVV10": 0.3, "rev-vdW-DF2": 0.18}, {"member": "+2%", "note": "HSE06's gap is 1.75 eV.", "HSE06": 0.49, "screened hybrid": 0.42, "r²SCAN+rVV10": 0.36, "rev-vdW-DF2": 0.27}, {"member": "+4%", "note": "HSE06's gap is 1.29 eV.", "HSE06": 0.58, "screened hybrid": 0.49, "r²SCAN+rVV10": 0.43, "rev-vdW-DF2": 0.33}], "agreement": {"margin": 0.1, "all methods": {"on_each_member's_sign": {"agree": 3, "disagree": 0, "too_close_to_tell": 1}, "on_each_pair's_order": {"agree": 4, "disagree": 0, "too_close_to_tell": 2}}, "screened hybrid against HSE06": {"on_each_member's_sign": {"agree": 4, "disagree": 0}, "on_each_pair's_order": {"agree": 4, "disagree": 0, "too_close_to_tell": 2}, "mean_difference": -0.055, "mean_absolute_difference_as_percent_of_the_mean_size": 13.7, "mean_absolute_difference_in_changes_between_members_as_percent_of_their_mean_size": 17.5}, "r²SCAN+rVV10 against HSE06": {"on_each_member's_sign": {"agree": 4, "disagree": 0}, "on_each_pair's_order": {"agree": 4, "disagree": 0, "too_close_to_tell": 2}, "mean_difference": -0.0975, "mean_absolute_difference_as_percent_of_the_mean_size": 24.2, "mean_absolute_difference_in_changes_between_members_as_percent_of_their_mean_size": 29.9}, "rev-vdW-DF2 against HSE06": {"on_each_member's_sign": {"agree": 3, "disagree": 0, "too_close_to_tell": 1}, "on_each_pair's_order": {"agree": 4, "disagree": 0, "too_close_to_tell": 2}, "mean_difference": -0.195, "mean_absolute_difference_as_percent_of_the_mean_size": 48.4, "mean_absolute_difference_in_changes_between_members_as_percent_of_their_mean_size": 32.1}}}]}